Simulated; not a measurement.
{"material": "amorphous BaTiO₃ on 4H-SiC", "family": "amorphous insulators on GaN and silicon carbide", "design": {"channel": "4H-SiC", "host": "Ba", "guest": "Ti", "share": 0.5, "nitrogen": 0}, "what": "one cell of amorphous BaTiO₃", "formula": "Ba20Ti20O60", "method": "Quenched from the melt with the learned potential PET-MAD, which also gave the vibrations, and relaxed with its cell in r²SCAN (our DFT code). The gap with vibrations is from one snapshot, so its difference from the gap at rest is noisy. A gap is at Γ. It passes over one filled level for every 20 anions, and up to as many empty ones that are spread over fewer than ten atoms. The optical permittivity is from r²SCAN in VASP.", "check_against_measurements": {"summary": "Barriers for holes were compared with 18 photoemission values from three groups, mostly of simple oxides on GaN. A change of insulator within one group's values was 0.63 eV off, against 1.03 eV for predicting no change, but among the metal oxides alone it was hardly better than predicting no change. Barriers for electrons failed the same check (1.6 eV off, no better than no change), and oxynitrides, the interface's own dipole and the other properties are unchecked.", "properties": {"barrier for holes": {"bar": "missed, with an error in a change of 0.63 eV, where 0.5 was allowed and predicting no change gives 1.03", "least_change_taken_as_resolved": "0.65 eV"}}, "failed": {"barrier for electrons": "an error in a change of 1.63 eV, against a bar of 0.50 and 1.60 for predicting no change"}}, "known_limit": "Against 12 measured cases on GaN and SiC, ten of this method's conduction edges were within about 0.8 eV, as often high as low. MgO's was about 3 eV too low, and that of an oxide of Al and Ti 1.5 eV too high. So a change in the barrier for electrons between insulators was no better than predicting none.", "caveats": ["By our own rule, a cell is partly crystallised if its cations' strongest Bragg peak is over half a perfect crystal's. Glassy ones have 0.15 to 0.4 of it, and some lie between.", "The hybrid's gaps of these glasses can miss those of real films by about 2 eV either way. Silica's is 9.9 eV against a measured 8.9 (Afanas'ev and Stesmans, 2000), and MgO's barriers on GaN are 2.3 eV for holes and 0.1 for electrons, against a measured 1.2 and 2.8 (Supardan and colleagues, 2019)."], "quench_ps": 13.8, "partly_crystallised": false, "density_g_cm3": 4.22, "optical_permittivity_zz": 3.421, "gap_ev": {"r2scan": 4.023, "hse06": 5.171, "dielectric_dependent_pbe0": 6.243, "dielectric_dependent_pbe0_with_vibrations": 5.769}, "cations": {"Ba": {"anions_around": 6.3, "median_bond_angstrom": 2.727}, "Ti": {"anions_around": 4.65, "median_bond_angstrom": 1.861}}, "largest_force_left_ev_angstrom": 0.044, "structure_from_learned_potential": {"lattice_angstrom": [[12.245, 0.0, 0.0], [0.0, 12.245, 0.0], [0.0, 0.0, 12.245]], "sites_fractional": [["Ba", 0.6818, 0.5321, 0.5244], ["Ba", 0.5986, 0.1631, 0.9442], ["Ba", 0.9735, 0.7886, 0.0097], ["Ti", 0.7828, 0.4875, 0.2371], ["Ti", 0.1487, 0.1611, 0.2243], ["O", 0.7571, 0.375, 0.1462], ["O", 0.3093, 0.1135, 0.849], ["Ba", 0.5166, 0.5477, 0.8252], ["O", 0.5647, 0.7386, 0.0901], ["O", 0.6631, 0.7678, 0.7958], ["O", 0.0594, 0.1333, 0.8781], ["O", 0.7494, 0.15, 0.5117], ["O", 0.3914, 0.8295, 0.6524], ["Ba", 0.5866, 0.9487, 0.6593], ["O", 0.1565, 0.8531, 0.6311], ["O", 0.9283, 0.9922, 0.9842], ["O", 0.7351, 0.4144, 0.354], ["O", 0.4892, 0.5792, 0.4646], ["Ti", 0.4277, 0.6683, 0.0896], ["O", 0.4113, 0.256, 0.0267], ["Ti", 0.874, 0.4821, 0.6922], ["O", 0.8091, 0.9417, 0.3716], ["Ba", 0.4841, 0.4489, 0.2803], ["O", 0.251, 0.2901, 0.242], ["Ti", 0.2764, 0.7953, 0.5673], ["O", 0.5864, 0.2478, 0.3388], ["Ti", 0.2179, 0.3159, 0.3954], ["Ba", 0.8515, 0.4086, 0.958], ["O", 0.7035, 0.7316, 0.4355], ["O", 0.9364, 0.4929, 0.2837], ["O", 0.9485, 0.5565, 0.5894], ["O", 0.3915, 0.6391, 0.2268], ["O", 0.3162, 0.4471, 0.4066], ["Ti", 0.4853, 0.9003, 0.0781], ["O", 0.5736, 0.359, 0.7928], ["Ti", 0.8115, 0.79, 0.3576], ["Ti", 0.1804, 0.1957, 0.8142], ["Ti", 0.6523, 0.8792, 0.9174], ["O", 0.0258, 0.0948, 0.157], ["O", 0.964, 0.0732, 0.5289], ["Ba", 0.9223, 0.2965, 0.4482], ["O", 0.7844, 0.7749, 0.2061], ["O", 0.7627, 0.7842, 0.9846], ["O", 0.1414, 0.9306, 0.01], ["O", 0.6252, 0.9499, 0.0582], ["Ba", 0.1496, 0.4391, 0.6818], ["Ba", 0.8105, 0.0139, 0.1664], ["Ti", 0.328, 0.1443, 0.9999], ["O", 0.6651, 0.1683, 0.1398], ["O", 0.0844, 0.6674, 0.1826], ["Ba", 0.2456, 0.4052, 0.0482], ["O", 0.5118, 0.0986, 0.4964], ["O", 0.7527, 0.5598, 0.7473], ["Ba", 0.878, 0.0829, 0.7788], ["O", 0.2545, 0.6401, 0.5454], ["O", 0.301, 0.2222, 0.4664], ["O", 0.8012, 0.939, 0.6125], ["O", 0.374, 0.4679, 0.6495], ["O", 0.6642, 0.5808, 0.213], ["Ti", 0.8324, 0.0246, 0.4985], ["Ti", 0.712, 0.6806, 0.0995], ["Ti", 0.6111, 0.2036, 0.4851], ["O", 0.9382, 0.7493, 0.4159], ["O", 0.097, 0.2109, 0.3562], ["O", 0.1168, 0.3936, 0.4771], ["O", 0.6067, 0.1589, 0.7008], ["Ba", 0.4066, 0.2528, 0.6593], ["Ti", 0.0596, 0.0529, 0.0131], ["Ba", 0.1674, 0.0528, 0.5], ["Ti", 0.361, 0.5336, 0.52], ["O", 0.4018, 0.0268, 0.0495], ["O", 0.9061, 0.7082, 0.8296], ["O", 0.1697, 0.2025, 0.6721], ["O", 0.8567, 0.5919, 0.108], ["O", 0.4563, 0.9075, 0.2215], ["O", 0.2168, 0.3307, 0.8525], ["O", 0.2247, 0.0489, 0.2725], ["O", 0.1941, 0.1695, 0.0591], ["O", 0.4077, 0.5511, 0.0051], ["Ba", 0.3029, 0.8884, 0.8513], ["Ba", 0.2298, 0.8448, 0.2136], ["Ba", 0.9516, 0.7794, 0.6296], ["Ti", 0.9942, 0.5545, 0.1568], ["O", 0.6992, 0.5892, 0.9657], ["O", 0.8235, 0.189, 0.2936], ["O", 0.5031, 0.8826, 0.9031], ["O", 0.5854, 0.3271, 0.5612], ["O", 0.7003, 0.9927, 0.846], ["O", 0.3561, 0.7921, 0.0467], ["Ba", 0.5054, 0.7676, 0.3646], ["Ba", 0.0819, 0.5957, 0.4127], ["O", 0.7979, 0.3677, 0.631], ["Ba", 0.4284, 0.11, 0.291], ["Ti", 0.7113, 0.2577, 0.2433], ["Ti", 0.6761, 0.2887, 0.7166], ["Ti", 0.764, 0.6764, 0.8529], ["O", 0.9695, 0.4327, 0.7866], ["O", 0.0427, 0.4584, 0.0619], ["O", 0.293, 0.8509, 0.4323], ["O", 0.7675, 0.2517, 0.8317]]}, "structure_after_r2scan": {"lattice_angstrom": [[12.277, -0.188, -0.049], [-0.188, 12.239, -0.083], [-0.049, -0.083, 12.218]], "sites_fractional": [["Ba", 0.6839, 0.5322, 0.5253], ["Ba", 0.5976, 0.162, 0.9435], ["Ba", 0.9709, 0.789, 0.0156], ["Ti", 0.782, 0.4889, 0.2359], ["Ti", 0.149, 0.1608, 0.2257], ["O", 0.7576, 0.374, 0.1447], ["O", 0.3097, 0.1152, 0.8487], ["Ba", 0.5192, 0.5438, 0.8234], ["O", 0.5653, 0.7352, 0.0877], ["O", 0.6608, 0.7644, 0.7932], ["O", 0.0598, 0.1325, 0.8773], ["O", 0.7476, 0.1471, 0.5126], ["O", 0.3889, 0.8371, 0.6554], ["Ba", 0.5846, 0.9485, 0.6575], ["O", 0.1559, 0.8514, 0.6299], ["O", 0.9262, 0.9917, 0.9824], ["O", 0.7299, 0.4173, 0.3518], ["O", 0.4919, 0.5834, 0.4697], ["Ti", 0.4266, 0.6655, 0.0863], ["O", 0.4136, 0.2545, 0.0305], ["Ti", 0.8753, 0.4875, 0.6925], ["O", 0.8042, 0.9414, 0.3695], ["Ba", 0.4861, 0.4487, 0.2827], ["O", 0.2521, 0.2903, 0.2446], ["Ti", 0.2765, 0.7964, 0.5679], ["O", 0.5861, 0.2476, 0.3427], ["Ti", 0.2181, 0.3169, 0.3978], ["Ba", 0.8549, 0.4088, 0.958], ["O", 0.7065, 0.726, 0.4279], ["O", 0.935, 0.4936, 0.2849], ["O", 0.9462, 0.5618, 0.5871], ["O", 0.395, 0.6338, 0.2243], ["O", 0.3206, 0.4475, 0.4083], ["Ti", 0.4854, 0.899, 0.0759], ["O", 0.5767, 0.3553, 0.7976], ["Ti", 0.8137, 0.7901, 0.3527], ["Ti", 0.1822, 0.1957, 0.8145], ["Ti", 0.6496, 0.8764, 0.9149], ["O", 0.0243, 0.0971, 0.1557], ["O", 0.9621, 0.0751, 0.528], ["Ba", 0.9235, 0.2969, 0.4488], ["O", 0.791, 0.7755, 0.2003], ["O", 0.761, 0.7847, 0.9826], ["O", 0.139, 0.9319, 0.0094], ["O", 0.6257, 0.9487, 0.0561], ["Ba", 0.1519, 0.44, 0.6848], ["Ba", 0.8076, 0.0171, 0.1653], ["Ti", 0.3293, 0.1418, 0.0015], ["O", 0.6564, 0.1667, 0.1428], ["O", 0.0857, 0.6692, 0.1868], ["Ba", 0.2453, 0.4023, 0.0517], ["O", 0.5084, 0.0978, 0.4969], ["O", 0.7521, 0.5596, 0.7457], ["Ba", 0.8758, 0.0823, 0.7782], ["O", 0.2583, 0.6396, 0.5508], ["O", 0.2987, 0.2246, 0.4693], ["O", 0.7984, 0.9384, 0.6115], ["O", 0.3771, 0.4674, 0.6517], ["O", 0.6642, 0.5789, 0.2068], ["Ti", 0.8297, 0.024, 0.498], ["Ti", 0.7115, 0.678, 0.0957], ["Ti", 0.611, 0.2021, 0.4869], ["O", 0.9405, 0.7551, 0.4127], ["O", 0.0968, 0.2099, 0.3577], ["O", 0.1182, 0.3964, 0.4779], ["O", 0.6066, 0.1577, 0.7022], ["Ba", 0.4079, 0.252, 0.6603], ["Ti", 0.0585, 0.0529, 0.012], ["Ba", 0.1654, 0.0528, 0.4988], ["Ti", 0.3638, 0.535, 0.5235], ["O", 0.4019, 0.0232, 0.0467], ["O", 0.9056, 0.7135, 0.8285], ["O", 0.1702, 0.2023, 0.6723], ["O", 0.8595, 0.5907, 0.107], ["O", 0.4581, 0.9072, 0.2203], ["O", 0.2173, 0.3324, 0.854], ["O", 0.2227, 0.0492, 0.2737], ["O", 0.1967, 0.1688, 0.0601], ["O", 0.4038, 0.5495, 0.9984], ["Ba", 0.2999, 0.8879, 0.8526], ["Ba", 0.2323, 0.844, 0.2134], ["Ba", 0.9471, 0.7836, 0.6287], ["Ti", 0.9951, 0.5545, 0.159], ["O", 0.7013, 0.5872, 0.9635], ["O", 0.82, 0.1928, 0.2924], ["O", 0.5007, 0.8767, 0.9021], ["O", 0.59, 0.3259, 0.5656], ["O", 0.6966, 0.9914, 0.8443], ["O", 0.355, 0.7884, 0.0466], ["Ba", 0.5082, 0.7665, 0.3615], ["Ba", 0.0806, 0.6001, 0.417], ["O", 0.8027, 0.3674, 0.633], ["Ba", 0.4285, 0.1099, 0.289], ["Ti", 0.708, 0.2598, 0.2435], ["Ti", 0.6777, 0.2884, 0.7188], ["Ti", 0.7639, 0.6789, 0.8515], ["O", 0.9723, 0.4455, 0.7883], ["O", 0.044, 0.4563, 0.0663], ["O", 0.2934, 0.8474, 0.4315], ["O", 0.77, 0.2508, 0.8328]]}, "run_times": ["r²SCAN and HSE06 on the channel's crystal in our DFT code (8 atoms): 8 s on 16 vCPUs (Intel Xeon).", "melt, quench and vibrations of the glass with PET-MAD, 6 runs (100 atoms): 1,839 to 3,179 s each on 4 vCPUs (AMD EPYC).", "r²SCAN relaxation of the glass in our DFT code, 6 runs (100 atoms): 161 to 1,033 s each on 16 vCPUs (AMD EPYC, Intel Xeon).", "levels of the glass in our DFT code, once with HSE06 and twice with dielectric-dependent PBE0, 6 runs (100 atoms): 462 to 707 s each on 16 vCPUs (AMD EPYC, Intel Xeon).", "melt and quench of the insulator on the channel with PET-MAD, 10 runs (270 atoms): 607 to 2,764 s each on 16 vCPUs (AMD EPYC, Intel Xeon).", "r²SCAN relaxation of the stack in our DFT code, 10 runs (366 atoms): 213 to 989 s each on 16 vCPUs (AMD EPYC, Intel Xeon)."]}